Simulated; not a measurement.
{"formula": "Al(OH)2I·2H2O", "space_group": "C2/c", "property": "lattice thermal conductivity", "of": {"temperature_K": 600}, "method": {"name": "the phonons' Boltzmann equation with three-phonon, four-phonon and isotope scattering, and wave-like tunnelling between branches, on forces from r²SCAN+rVV10", "program": "The DFT code, phono3py 4.13 and FourPhonon 1.3, with our own scripts for the force constants", "known_error": "In our tests near 300 K, some in PBEsol, crystals that were too anharmonic for this method or had imaginary modes came out at 0.3 to 4 times the measured value."}, "notes": ["An element's sites are numbered in the order in which the structure lists them.", "Wavevectors q are in the reciprocal axes of the conventional cell.", "The values leave out spin–orbit coupling.", "The remaining notes are on the crystal's structure and ground state.", "The gap in r²SCAN+rVV10 is typically 20 to 30% too narrow, by our tests.", "With spin–orbit coupling a gap in r²SCAN+rVV10 is usually too narrow, so it needn't be nearer the real one than the gap without."], "caution": "Some of these results are doubtful; see the notes after them.", "structure": {"cell": {"a": 9.546, "b": 13.448, "c": 5.171, "beta": 121.73}, "sites": [["Al", "4e", 0, 0.0489, 0.25], ["O", "8f", 0.122, 0.0396, 0.6691], ["O", "8f", 0.1388, 0.1605, 0.2744], ["H", "8f", 0.0899, 0.2127, 0.1188], ["H", "8f", 0.2239, 0.0721, 0.8126], ["H", "8f", 0.2455, 0.1457, 0.2998], ["I", "4e", 0, 0.6468, 0.25]], "relaxed_in": "r²SCAN+rVV10", "starting_structure": "a measured one from the Crystallography Open Database"}, "values": {"conductivity_W_per_m_K": null}, "ground_state": {"method": "r²SCAN+rVV10", "program": "dft", "energy_above_hull_meV_per_atom": 0, "magnetic_order": "none"}, "notes_on_the_results": {"notes": ["The conductivity isn't settled, since the calculation gives its phonons a mean width of 89.6% of their frequencies, counting none as over 100%, which is too wide for the method, whose limit is 8%. That width may be the method's error, since the crystal has stiff bonds, with phonons up to 3746 cm⁻¹, and where such bonds swing, as in a molecular ion, this method can overstate four-phonon scattering. Without four-phonon scattering, whose calculated rates are unsure once they are so high, the mean width would be 5.9%. The fitted force constants give no imaginary phonon.", "Much of the heat would pass by tunnelling between modes, which this method overestimates in a crystal of weakly bound layers, chains or molecules. The solution itself came to 2.12 W/(m K), as a mean over directions. That and the figures below may be far off, and count as no values. In our tests, crystals that were too anharmonic mostly came out at 0.4 to 0.9 times their measured conductivities, but CuI at 4 times. The force constants were fitted to the forces in 70 randomly displaced supercells, with Born charges found by perturbation theory with r²SCAN.", "By direction, the solution came to 2.81 W/(m K) along a, 1.70 along b and 1.37 along c, and its principal values are 1.37, 1.70 and 3.30. The lowest lies 2° from c. The lowest isn't settled, since much of it is tunnelling between modes, which this method overestimates across weakly bound layers or chains. The middle principal value, 1.70, may be too high, since 98% of it is tunnelling between modes, which this method overestimates across weakly bound chains or molecules.", "The heat capacity is 2.54 MJ/(m³ K). In displacements as large as classical thermal motion's, the cubic forces are 25% of the harmonic ones. The strongest bonds set that figure, which says little of a loosely held atom. Over all the modes, most of which carry little heat, the phonons' widths are on average 89.6% of their frequencies, and would be 5.9% without four-phonon scattering. Four-phonon collisions make 87% of the scattering of those that carry the heat.", "Half of the heat is carried by phonons below 40 cm⁻¹, and nine tenths below 122, in a spectrum that reaches 3746 and whose widest gap runs from 1641 to 3394. Half is carried by free paths of over 0.41 nm, in modes that hold 1.2% of the heat capacity. Half is carried by phonons that are faster than 1.7 km/s, and half by those that live longer than 0.26 ps. These medians follow whichever modes still carry the heat, so more scattering can raise them.", "By frequency, in steps of 25 cm⁻¹ from zero, the shares of the heat are 26, 35, 18, 5, 7, 1, 1, 0 and 3%, with 4% above 225. By branch, counted from the lowest at each wavevector, the first 6 carry 23, 23, 6, 8, 11 and 6%, and the other 66 together 22%.", "These are the 8 modes with the largest shares of the heat on this mesh of 270 wavevectors, each with its number of equivalent wavevectors, its frequency, speed and lifetime, and their joint share: branch 1 at q = (0, 1/3, 0), ×2, 12 cm⁻¹, 1.5 km/s, 4.7 ps, 5.4%; branch 2 at q = (0, 1/3, 0), ×2, 19 cm⁻¹, 2.3 km/s, 1.6 ps, 4.1%; branch 2 at q = (1/5, 0, 0), ×2, 16 cm⁻¹, 1.8 km/s, 1.8 ps, 2.6%; branch 2 at q = (1/5, 1/3, −1/9), ×4, 25 cm⁻¹, 2.2 km/s, 0.65 ps, 2.5%; branch 4 at q = (1/5, 0, 0), ×2, 35 cm⁻¹, 4.0 km/s, 0.31 ps, 2.3%; branch 1 at q = (1/5, 1/3, −1/9), ×4, 22 cm⁻¹, 2.1 km/s, 0.45 ps, 1.7%; branch 2 at q = (1/5, 1/3, 0), ×4, 26 cm⁻¹, 2.0 km/s, 0.49 ps, 1.6%; branch 2 at q = (0, 0, 1/9), ×2, 19 cm⁻¹, 2.7 km/s, 0.48 ps, 1.6%. The modes nearest Γ also stand for the longer waves that the mesh misses, so their shares, and those of the lowest frequencies, depend on the mesh. The four-phonon rates are sampled at random, so the lifetime and share of a mode that is scattered mostly that way can be far off.", "It would be 32% higher without four-phonon scattering, the same with one isotope of each element, and the same by relaxation times, which treat every collision as resisting the flow. Tunnelling between modes gives 98% of it, or 2.1 W/(m K), which is left out of the shares of the heat above. In grains of 100 nm, whose walls scatter every phonon, it is 2.12 W/(m K), or 100% as much. That includes 2.1 W/(m K) of tunnelling, which was calculated again with the walls' scattering added to the modes' widths. Of the heat in those grains, tunnelling aside, half is carried below 40 cm⁻¹ and nine tenths below 123, and the lowest three branches carry 52%. Tunnelling isn't calculated again for the mean values without four-phonon scattering and with one isotope of each element, but is held at 2.1 W/(m K).", "By the fitted force constants, the lowest optical mode at Γ is 27 cm⁻¹, moving the atoms mostly along c, with 84% of its kinetic energy on I and 14% on O (12% on O2); and the lowest mode of the waves that double the cell, at q = (1/2, 1/2, 0), is 22 cm⁻¹, with 57% of its kinetic energy on I, 28% on O (14% on O2 and 14% on O1) and 12% on Al. Under 40 cm⁻¹ the fit can be off by tens of cm⁻¹, and can hide a weak instability. A mode can be low because its atoms are heavy, so these shares needn't show which atom is held most loosely.", "At 600 K its phonons are strongly damped. Heat then also shifts their frequencies, which is left out, and can change the value by a third or more. The widths and the four-phonon share may be too high, and the conductivity too low, since the crystal has stiff bonds, with phonons up to 3746 cm⁻¹, and where such bonds swing, as in a molecular ion, this method can overstate four-phonon scattering. Hydrogen's zero-point motion is large, and its effect on the force constants is left out. In our test, r²SCAN gave LiH 1.5 times its measured conductivity, and NaH 3 times a pressed pellet's.", "In its harmonic spectrum, by frozen waves, a mode at Γ or on the zone's boundary is too soft, beside the calculation's noise, to be sure of its frequency or that it's real."]}, "run_times": {"this_property": ["Drawing of randomly displaced supercells: 3 s on 4 vCPUs (Intel Xeon).", "r²SCAN+rVV10 single point, 74 runs: from 6 s (72 atoms, 4 k-points) to 23 s (120 atoms, 9 k-points) on 16 vCPUs (AMD EPYC), summing to 15 min.", "r²SCAN DFPT permittivity and Born charges with their ground state (24 atoms, 45 k-points, further k-points of its own for the field's response): 14 s on 16 vCPUs (AMD EPYC).", "phono3py and FourPhonon, phonon Boltzmann transport with three-phonon scattering and randomly sampled four-phonon processes, after a fit of force constants to given forces (24 atoms, 270 three-phonon q-points): 11 min on 16 vCPUs (AMD EPYC).", "Together these used 7.1 vCPU-hours."]}}